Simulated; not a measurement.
{"formula": "C16H19IO3S", "space_group": "P-1", "property": "refractive index and optical absorption", "method": {"name": "r²SCAN+rVV10 by independent particles, moved to HSE06's gap, without excitons, local fields, phonons or spin–orbit coupling", "program": "dft", "known_error": "In our tests on three crystals of molecules or rare-gas atoms the refractive index was 6 to 9% too high, partly because their relaxed cells are denser than the measured ones."}, "notes": ["Local fields, which are strong in a molecule or a molecular ion, would lower the index most along its bonds, and can halve the birefringence, though they hardly changed a carbonate's. If p, d or f levels of I form a band edge, spin–orbit coupling mixes them, which can brighten a weak or forbidden transition, though not one that parity forbids, and can shrink the spread between polarisations.", "The onsets rest on HSE06's gap, which is too narrow in such crystals, and leave out excitons, which lower a real edge and so take back much of that error, or reverse it. In our two tests, that gap lay 0.3 and 0.4 eV above the measured edge of absorption.", "Coordinates of k are in the reciprocal axes of the conventional cell.", "The remaining notes are on the crystal's structure and ground state.", "In a crystal of molecules, the gap in r²SCAN+rVV10 was typically 35 to 45% narrower than by G₀W₀ in our tests."], "structure": {"cell": {"a": 6.702, "b": 8.43, "c": 14.056, "alpha": 102.81, "beta": 99.87, "gamma": 90.95}, "sites": [["C", "2i", 0.0385, 0.213, 0.4225], ["C", "2i", 0.0542, 0.3589, 0.8017], ["C", "2i", 0.0758, 0.2618, 0.1061], ["C", "2i", 0.0873, 0.7506, 0.0906], ["C", "2i", 0.0878, 0.0347, 0.3894], ["C", "2i", 0.0995, 0.3299, 0.9556], ["C", "2i", 0.1134, 0.7302, 0.1911], ["C", "2i", 0.1128, 0.8181, 0.9384], ["C", "2i", 0.12, 0.4211, 0.7215], ["C", "2i", 0.1895, 0.3388, 0.0532], ["C", "2i", 0.1986, 0.8271, 0.0365], ["C", "2i", 0.2281, 0.3192, 0.477], ["C", "2i", 0.254, 0.0223, 0.3267], ["C", "2i", 0.3935, 0.4216, 0.0965], ["C", "2i", 0.3944, 0.3034, 0.4144], ["C", "2i", 0.4455, 0.1258, 0.3824], ["H", "2i", 0.0287, 0.7427, 0.6428], ["H", "2i", 0.0042, 0.3924, 0.6549], ["H", "2i", 0.0486, 0.0394, 0.652], ["H", "2i", 0.0769, 0.7787, 0.5303], ["H", "2i", 0.1364, 0.2659, 0.1833], ["H", "2i", 0.1429, 0.9861, 0.4545], ["H", "2i", 0.1509, 0.5532, 0.7453], ["H", "2i", 0.1901, 0.4466, 0.498], ["H", "2i", 0.1989, 0.0594, 0.2571], ["H", "2i", 0.2618, 0.3674, 0.7064], ["H", "2i", 0.2871, 0.2817, 0.5458], ["H", "2i", 0.3443, 0.8899, 0.0695], ["H", "2i", 0.3462, 0.3532, 0.3487], ["H", "2i", 0.4015, 0.5458, 0.086], ["H", "2i", 0.4315, 0.4262, 0.1757], ["H", "2i", 0.4382, 0.885, 0.6639], ["H", "2i", 0.4685, 0.6255, 0.5437], ["H", "2i", 0.5104, 0.3569, 0.0606], ["H", "2i", 0.507, 0.0817, 0.4486], ["O", "2i", 0.1839, 0.396, 0.8901], ["O", "2i", 0.3262, 0.7318, 0.3655], ["O", "2i", 0.4934, 0.8181, 0.2387], ["S", "2i", 0.3161, 0.8144, 0.2849], ["I", "2i", 0.2729, 0.9331, 0.8535]], "relaxed_in": "r²SCAN+rVV10", "starting_structure": "a measured one from the Crystallography Open Database"}, "values": {"refractive_index_at_long_wavelengths": 1.78, "electronic_permittivity": 3.16, "refractive_index_at_589_nm": 1.82, "refractive_index_at_589_nm_by_polarisation": {"at 36° from b": 1.63, "at 51° from a": 1.84, "at 37° from c": 1.97}, "birefringence_at_long_wavelengths": 0.298, "birefringence_at_589_nm": 0.342, "abbe_number": 25, "onset_of_direct_absorption_at_1_per_μm_eV": 4.3, "onset_above_band_gap_eV": 0.32, "onset_of_direct_absorption_at_10_per_μm_eV": 4.38, "direct_absorption_at_589_nm_per_μm": 0, "efficiency_of_an_ideal_solar_cell_0.5_μm_thick_by_direct_absorption_percent": 0.0}, "ground_state": {"method": "r²SCAN+rVV10", "program": "dft", "energy_above_hull_meV_per_atom": 161, "magnetic_order": "none"}, "notes_on_the_results": {"notes": ["Every transition is moved up by 0.71 eV, which makes the least direct gap 3.99 eV, as in HSE06. That is also its band gap.", "The transition across r²SCAN+rVV10's least direct gap, at the zone-boundary point k = (0, 0, 0.5), is forbidden or nearly so: its Kane energy 2|p|²/m is under 0.01 eV. The first transition at that point whose mean Kane energy is 1 eV or more lies 0.57 eV higher.", "Direct absorption that is under 1 per μm, but can still matter in a thick piece, begins at the least direct gap of 3.99 eV.", "Some polarisation reaches 1 per μm at 4.25 eV, and at 4.65 eV all of them do, a spread of 0.40 eV. The first polarisation lies at 38° from a and the last at 43° from b, 88° apart.", "Up to 11 eV, the mean ε₂, smoothed by 0.1 eV, has 5 peaks, of which the lowest in energy and the most prominent are 2.7 at 5.0 eV, 2.8 at 5.7 eV, 2.4 at 7.9 eV and 2.9 at 10.1 eV."]}, "run_times": {"this_property": ["HSE06 single point with band energies (80 atoms, 12 k-points, bands at 6 k-points): 39 s on 32 vCPUs (Intel Xeon).", "r²SCAN+rVV10 single point with independent-particle optics (80 atoms, 24 k-points, 12-point k-mesh for the optics, 312 bands, k·p interpolation between the k-points): 1.7 min on 16 vCPUs (Intel Xeon).", "r²SCAN+rVV10 single point with independent-particle optics (80 atoms, 24 k-points, 1 k-point for the optics, 110 empty bands): 59 s on 16 vCPUs (Intel Xeon).", "Together these used 63 vCPU-minutes."]}}